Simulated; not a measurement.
{"formula": "WCrNi14", "space_group": "P4/mmm", "property": "relaxed structure and formation energy", "method": {"name": "r²SCAN", "program": "dft", "known_error": "On magnetic metals in our tests, it missed measured formation enthalpies by 0.08 eV per atom and volumes by 2% on average. Its competing phases and elements may have used any of our builds. Put on one zero, their energies agreed within 0.13 meV per atom in nine of ten, but about one magnetic run in fifty ended in another state."}, "notes": ["A learned potential took the relaxation's first steps, and DFT finished it. No distortion of lower symmetry was looked for, except any that an order of spins or orbitals brings, so the crystal may be unstable against one.", "The values with spin–orbit coupling rest on a further run, with no atom moved and the spins started along c. All the others leave it out.", "The hull is built from a list of measured and predicted phases of these elements, in the same method. Most of those were relaxed by a learned potential and then loosely by DFT, which in a few left the potential's cell as it was.", "In our tests the cohesive energies of 22 transition metals missed by 0.4 eV per atom on average, and a compound carries its elements' errors in proportion.", "The states at the Fermi level are averaged over about 0.1 eV.", "A label such as Ni1 counts that element's sites, in the structure's order.", "The formation energy is relative to bcc W, antiferromagnetic bcc Cr and ferromagnetic fcc Ni.", "Our list of phases has no other structure of this formula, so none was compared.", "r²SCAN puts the magnetic metals Cr, Fe and Co too low in energy beside many of their compounds, so one that has been made can seem unstable, most of all where that element is among its competing phases. In our tests, the formation energies of CoSb, Co₂P, Zr₂Co, HfCo₂, FeGe, FeSi and Cr₃Si lay about 0.1 to 0.2 eV per atom above measured ones, but those of Pt's alloys with Cr or Fe (CrPt₃, FePt, FePt₃ and Fe₃Pt) lay about as far below.", "r²SCAN can give a metal moments that are too large, or that the real one lacks, and can choose the wrong order."], "caution": "Some of these results are doubtful; see the notes after them.", "values": {"formation_energy_eV_per_atom": 0.017, "energy_above_hull_meV_per_atom": 36, "cohesive_energy_eV_per_atom": 4.77, "band_gap_eV": 0.0, "states_at_fermi_level_per_eV_per_atom": 1.15, "unenhanced_sommerfeld_coefficient_mJ_per_K2_per_mol_of_atoms": 2.7, "density_g_per_cm3": 10.05, "volume_Å3_per_atom": 10.92, "magnetic_order": "ferrimagnetic", "kind_of_order_is_decided_in_this_method": false, "net_moment_μB_per_formula_unit": 2.68, "formation_energy_with_spin_orbit_eV_per_atom": 0.018, "band_gap_with_spin_orbit_eV": 0.0, "states_at_fermi_level_with_spin_orbit_per_eV_per_atom": 1.15, "dimensions_of_bonding": 3, "is_polar": false, "nearest_neighbours_Å": {"Ni–Ni": 2.47, "Cr–Ni": 2.5, "W–Ni": 2.5}, "neighbours": {"W": "12 Ni (4 at 2.50 and 8 at 2.51 Å) [cuboctahedron]", "Cr": "12 Ni (4 at 2.50 and 8 at 2.51 Å) [cuboctahedron]", "Ni1, Ni2 and Ni3": "12 Ni at 2.47 to 2.50 Å [cuboctahedron]", "Ni4": "2 W at 2.50 Å, 2 Cr at 2.50 Å and 8 Ni at 2.51 Å [cuboctahedron]", "Ni5": "10 Ni (4 at 2.47, 4 at 2.50 and 2 at 2.51 Å), 1 Cr at 2.51 Å and 1 W at 2.51 Å [cuboctahedron]"}, "shortest_distances_of_other_pairs_Å": {"W–Cr": 3.53}, "lowest_mixture_of_other_formulas": [{"formula": "Ni", "share_of_atoms": 0.625}, {"formula": "WNi4", "space_group": "I4/m", "share_of_atoms": 0.312, "formation_energy_eV_per_atom": -0.061, "structure_is_from": "the Materials Project"}, {"formula": "Cr", "share_of_atoms": 0.062}], "energy_above_that_mixture_meV_per_atom": 36}, "structure": {"cell": {"a": 4.991, "c": 7.014}, "sites": [["W", "1a", 0, 0, 0], ["Cr", "1c", 0.5, 0.5, 0], ["Ni", "1b", 0, 0, 0.5], ["Ni", "1d", 0.5, 0.5, 0.5], ["Ni", "2e", 0, 0.5, 0.5], ["Ni", "2f", 0, 0.5, 0], ["Ni", "8r", 0.25, 0.25, 0.2543]], "relaxed_in": "r²SCAN", "before_relaxation": {"source": "a calculated one from the Alexandria database", "space_group": "P4/mmm", "cell": {"a": 5.048, "c": 7.047}, "sites": [["W", "1a", 0, 0, 0], ["Cr", "1c", 0.5, 0.5, 0], ["Ni", "1b", 0, 0, 0.5], ["Ni", "1d", 0.5, 0.5, 0.5], ["Ni", "2e", 0, 0.5, 0.5], ["Ni", "2f", 0, 0.5, 0], ["Ni", "8r", 0.2516, 0.2516, 0.2511]]}}, "notes_on_the_results": {"notes": ["The magnetic order is undecided, since the lowest states are too close to rank with confidence."]}, "run_times": {"relaxation_and_ground_state": ["The learned potential PET-OMat, first guess at the structure, which DFT may not use (16 atoms): 8 s on 4 vCPUs (AMD EPYC).", "r²SCAN single point, 4 runs (16 atoms): from 16 s to 53 s (both of those: 256 k-points, spin-polarised, light settings) on 4 vCPUs, summing to 2.2 min.", "r²SCAN single point, 5 runs (spin-polarised): from 46 s to 1.9 min (both of those: 32 atoms, 128 k-points, light settings) on 16 vCPUs, summing to 5.4 min.", "r²SCAN relaxation, 2 runs (16 atoms, 216 k-points, spin-polarised, 5 steps): 23 to 27 s each on 16 vCPUs (Intel Xeon).", "r²SCAN single point, 2 runs (32 atoms, 128 k-points, spin-polarised, light settings): 27 to 81 s each on 16 vCPUs (AMD EPYC).", "r²SCAN single point with band energies (16 atoms, 1,210 k-points, bands at 144 k-points, spin-polarised): 94 s on 16 vCPUs (Intel Xeon).", "r²SCAN single point with density of states (16 atoms, 108 k-points, 864-point k-mesh for the density of states, spin-polarised): 34 s on 16 vCPUs (Intel Xeon).", "r²SCAN+SOC single point with density of states (16 atoms, 108 k-points, 864-point k-mesh for the density of states): 2.8 min on 16 vCPUs (Intel Xeon).", "Together these used 3.6 vCPU-hours."]}}